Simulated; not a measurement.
{"formula": "SrCrO4", "space_group": "P2_1/c", "property": "relaxed structure and ground state", "method": {"name": "r²SCAN+rVV10", "program": "dft", "in_general": "The crystal is relaxed with density functional theory in a plane-wave PAW code, using r²SCAN+rVV10, with spin. That is r²SCAN, a meta-GGA functional, with the nonlocal rVV10 term for dispersion forces. DFT starts from a learned potential's guess (PET-MAD or PET-OMat) where that lies near the starting structure, and from the starting structure too where the guess goes far. A few collinear magnetic orders are tried wherever a moment survives, and the relaxation keeps the starting symmetry unless such an order lowers it. All this is at 0 K, for perfectly ordered crystals, without zero-point energy, spin–orbit coupling or a Hubbard U."}, "structure": {"cell": {"a": 6.696, "b": 7.346, "c": 8.56, "beta": 126.84}, "sites": [["Sr", "4e", 0.1664, 0.1589, 0.2715], ["Cr", "4e", 0.3146, 0.6663, 0.1979], ["O", "4e", 0.1208, 0.66, 0.6207], ["O", "4e", 0.2042, 0.5045, 0.259], ["O", "4e", 0.3293, 0.6037, 0.0219], ["O", "4e", 0.4013, 0.2217, 0.1203]], "relaxed_in": "r²SCAN+rVV10", "starting_structure": "a measured one from the Crystallography Open Database", "before_relaxation": {"space_group": "P2_1/c", "cell": {"a": 6.741, "b": 7.375, "c": 8.591, "beta": 126.77}, "sites": [["Sr", "4e", 0.1699, 0.159, 0.2719], ["Cr", "4e", 0.3108, 0.6649, 0.1977], ["O", "4e", 0.1177, 0.6627, 0.6201], ["O", "4e", 0.2022, 0.5055, 0.2584], ["O", "4e", 0.3275, 0.6012, 0.0256], ["O", "4e", 0.4105, 0.2179, 0.1224]]}}, "values": {"volume_Å3_per_atom": 14.04, "density_g_per_cm3": 4.01, "formation_energy_eV_per_atom": -2.593, "cohesive_energy_eV_per_atom": 5.44, "band_gap_eV": 3.11, "least_direct_gap_eV": 3.14, "magnetic_order": "none"}, "measured": ["Measured at an unlisted temperature: a = 6.741 Å, b = 7.375 Å, c = 8.591 Å and β = 126.77° (Effenberger and Pertlik, Zeitschrift für Kristallographie, 1986; COD 9014695). The relaxed volume is 1.5% smaller. In the measured cell, the relaxed fractional coordinates put every atom within 0.06 Å of its measured place."], "notes_on_the_results": {"notes": ["Relaxed SrCrO₄: space group P2_1/c, 24 atoms in the primitive cell, 14.04 Å³ per atom, 4.01 g/cm³", "Neighbours: Sr has 10 O at 2.55 to 3.22 Å. Cr has 4 O (2 at 1.63, 1 at 1.64 and 1 at 1.65 Å) [CrO₄ tetrahedron, angles 106 to 112°]. O1 has 1 Cr at 1.65 Å and 3 Sr (1 at 2.60, 1 at 2.69 and 1 at 2.91 Å). O2 has 1 Cr at 1.64 Å and 2 Sr at 2.56 and 2.60 Å. O3 has 1 Cr at 1.63 Å and 3 Sr (1 at 2.59, 1 at 2.74 and 1 at 3.22 Å). O4 has 1 Cr at 1.63 Å and 2 Sr at 2.55 and 2.61 Å. The shortest Sr–Cr distance is 3.32 Å.", "Formation energy: −2.593 eV per atom, from fcc Sr (space group Fm-3m, ferromagnetic in r²SCAN+rVV10, unlike the real metal; the moments lower it by about 8 meV per atom), antiferromagnetic bcc Cr (space group Im-3m) and O₂ molecules.", "Magnetism: no moments survive from a start with parallel spins.", "Band gap (r²SCAN+rVV10): 3.11 eV, indirect, from the zone-boundary point k = (0.5, 0, 0) to a point near k = (0.1, 0.17, 0.13). The least direct gap is 3.14 eV, at a point near k = (0.5, 0.09, 0). Here k is in the reciprocal axes of the conventional cell."]}, "run_times": {"this_calculation": ["The learned potential PET-OMat, first guess at the structure, which DFT may not use (24 atoms): 11 s on 4 vCPUs (AMD EPYC).", "r²SCAN+rVV10 single point, 2 runs (24 atoms): 13 s (126 k-points) and 40 s (36 k-points, spin-polarised) on 16 vCPUs.", "r²SCAN+rVV10 relaxation (24 atoms, 36 k-points, 6 steps): 10 s on 16 vCPUs (AMD EPYC).", "r²SCAN+rVV10 single point with band energies, 3 runs (24 atoms, 36 k-points): from 9 s (bands at 90 k-points) to 13 s (bands at 40 k-points) on 16 vCPUs (AMD EPYC), summing to 31 s.", "Together these used 26 vCPU-minutes."]}}